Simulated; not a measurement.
{"material": "monolayer PtTe₂ on Ag(111)", "family": "contacts to monolayer semiconductors", "design": {"channel": "1T-PtTe2", "contact": "Ag", "face": null}, "system": "monolayer PtTe₂ on Ag(111)", "channel": "PtTe₂", "contact": "Ag", "contact_structure": "fcc", "contact_face": "(111)", "method": "One unstrained sheet on a slab of the contact, relaxed in r²SCAN+rVV10 by our DFT code, with 0.1 eV of Gaussian smearing, from a structure that the learned potential PET-MAD had chosen and relaxed. The Fermi level and the electrostatic potential are from r²SCAN+rVV10 single points in our DFT code. The work of separation is from r²SCAN+rVV10 single points on the whole and its two parts, in our DFT code. The free sheet's HSE06 band edges, from our DFT code, with corrections for spin–orbit coupling and the k-mesh from r²SCAN+rVV10 in VASP 6.6.1 (our patched build), are placed by the electrostatic potential at the sheet's innermost atoms. The values are the cells' weighted mean. The sheet can shift the work function even of this contact's underside, so that is taken from a single point on each bare slab, with the contact's atoms left in place, in r²SCAN+rVV10 in our DFT code. The change in the vacuum level is counted from that bare underside too, so it includes any change that the sheet makes by moving the contact's top atoms.", "check_against_measurements": {"summary": "Against published spectra of 18 monolayers on clean conductors (such as those of Bruix et al.), hole barriers were 0.20 eV off (root mean square, and 0.64 at worst), and the change from one channel to another 0.13 eV off, while three monolayer transistors' electron barriers (Xing et al. and Liu et al.) were 0.16 to 0.63 eV under the calculated ones. The change from one contact to another is much less sure: in those spectra it was 0.23 eV off, no better than predicting no change (0.20), and in devices, mostly of thicker flakes that were calculated as one sheet, it was 0.34 eV off against 0.42, a gain that rests on one laboratory's series, with only 5 of 14 large calculated changes measured at half their size or more. One more measured contact gave no result, as its relaxation didn't settle. A later comparison, with one spectrum each of MoSSe, WSSe, PtTe₂, phosphorene, arsenene and PbI₂ (such as that of Sakano et al.), was worse: their hole barriers were 0.38 eV off (0.73 for phosphorene), and a change of channel 0.41 eV, against 0.73 for predicting none. Beyond those, only the dichalcogenides of Mo and W, PtSe₂, InSe and GaSe were compared. The other properties, the metallic compounds and most of the other contacts weren't.", "properties": {"electron barrier": {"bar": "missed, with an error of 0.23 eV in a change of contact in spectra, against 0.20 for predicting no change, though it met the bar in devices and, over all the spectra, for a change of channel", "least_change_taken_as_resolved": "0.45 eV"}, "hole barrier": {"bar": "missed, with an error of 0.23 eV in a change of contact in spectra, against 0.20 for predicting no change, though it met the bar in devices and, over all the spectra, for a change of channel", "least_change_taken_as_resolved": "0.45 eV"}}, "failed": {"a barrier's change between two contacts, against spectra": "an error in a change of 0.23 eV, against a bar of 0.40 and 0.20 for predicting no change, though it beat that against devices"}}, "limits": "This is an ideal, clean and static contact to an undoped sheet, unlike a metal that is evaporated straight onto one. The free sheet's edges are moved rigidly, which leaves out the contact's screening of the gap and the mixing of their states. Barriers read from transistors can be far lower. Only pure Fe, Co and Ni have spin, and no charge density wave is looked for, though a contact's free top layer can relax into one. A thin slab's work function and the change in its vacuum level swing with its thickness, and the sheet can settle differently on each slab. Here the two slabs' changes are 0.06 eV apart (1.3% of the work function).", "caution": "Some of these results are doubtful; see the notes after them.", "definitions": "The electron barrier is the sheet's conduction edge less the Fermi level, and the hole barrier the Fermi level less its valence edge. The spacing is between the two facing planes of atoms. The work of separation parts the two without letting either relax.", "free_sheet": {"structure": "1T", "lattice_A": [3.959, 3.959], "ionisation_energy_eV": 4.578, "electron_affinity_eV": 3.926}, "values": {"electron_barrier_eV": null, "hole_barrier_eV": null, "work_function_of_slab_underside_eV": 4.496, "vacuum_level_change_on_adding_sheet_eV": -0.026, "rigid_work_of_separation_J_per_m2": 0.966, "spacing_between_outer_planes_A": 2.657}, "cells": [{"contact_thickness": "4 planes", "contact_strains": [0.0078, 0.0078], "area_A2": 95.0, "weight": 0.5, "values": {"electron_barrier_eV": null, "hole_barrier_eV": null, "work_function_of_slab_underside_eV": 4.5, "vacuum_level_change_on_adding_sheet_eV": -0.055, "rigid_work_of_separation_J_per_m2": 0.973, "spacing_between_outer_planes_A": 2.656}, "largest_force_eV_per_A": 0.005, "structure_from_learned_potential": {"cell_A": [[-1.979, 10.285, 0.0], [-7.917, -6.856, 0.0], [0.0, 0.0, 26.646]], "symbols": ["Te", "Pt", "Te", "Te", "Pt", "Te", "Te", "Pt", "Te", "Te", "Pt", "Te", "Te", "Pt", "Te", "Te", "Pt", "Te", "Te", "Pt", "Te", "Ag", "Ag", "Ag", "Ag", "Ag", "Ag", "Ag", "Ag", "Ag", "Ag", "Ag", "Ag", "Ag", "Ag", "Ag", "Ag", "Ag", "Ag", "Ag", "Ag", "Ag", "Ag", "Ag", "Ag", "Ag", "Ag", "Ag", "Ag", "Ag", "Ag", "Ag", "Ag", "Ag", "Ag", "Ag", "Ag", "Ag", "Ag", "Ag", "Ag", "Ag", "Ag", "Ag", "Ag", "Ag", "Ag", "Ag", "Ag", "Ag", "Ag", "Ag", "Ag"], "positions_A": [[-7.601, 4.96, 19.639], [-7.576, 7.236, 18.187], [-5.587, 6.068, 16.789], [-9.546, 8.382, 19.623], [-9.544, 10.659, 18.183], [-7.568, 9.52, 16.713], [-5.589, 8.376, 19.617], [-5.594, 10.659, 18.177], [-3.612, 9.519, 16.71], [-7.567, 11.776, 19.64], [-7.571, 14.093, 18.251], [-5.61, 12.966, 16.796], [-1.628, 8.388, 19.612], [-1.633, 10.669, 18.165], [0.376, 9.532, 16.779], [-3.612, 11.799, 19.615], [-3.61, 14.099, 18.194], [-1.631, 12.956, 16.718], [-5.571, 15.254, 19.646], [-5.587, 17.521, 18.18], [-3.612, 16.373, 16.73], [-0.002, -0.011, 14.086], [-1.216, 2.634, 14.098], [-2.886, 0.272, 14.087], [-4.569, -2.107, 14.1], [-6.245, -4.493, 14.081], [-2.446, 5.276, 14.07], [-4.106, 2.901, 14.058], [-5.783, 0.532, 14.075], [-7.463, -1.846, 14.089], [-3.666, 7.916, 14.086], [-5.332, 5.54, 14.057], [-7.009, 3.158, 14.06], [-8.688, 0.787, 14.101], [-8.526, 2.461, 11.727], [-7.765, -5.186, 11.727], [-1.522, -0.703, 11.727], [-5.177, 7.208, 11.727], [-6.851, 4.835, 11.727], [-1.066, 4.307, 11.727], [-2.741, 1.934, 11.727], [-4.415, -0.44, 11.727], [-6.09, -2.813, 11.727], [-2.284, 6.944, 11.727], [-3.959, 4.571, 11.727], [-5.633, 2.198, 11.727], [-7.308, -0.176, 11.727], [-7.156, 1.494, 9.367], [-8.374, 4.132, 9.367], [-2.132, 8.615, 9.367], [-3.806, 6.241, 9.367], [-5.481, 3.868, 9.367], [-7.613, -3.516, 9.367], [-1.37, 0.967, 9.367], [-3.045, -1.406, 9.367], [-4.72, -3.78, 9.367], [-8.831, -0.879, 9.367], [-2.588, 3.604, 9.367], [-4.263, 1.231, 9.367], [-5.938, -1.143, 9.367], [-5.786, 0.527, 7.0], [-7.004, 3.164, 7.0], [-8.678, 0.791, 7.0], [-2.436, 5.274, 7.0], [-4.111, 2.901, 7.0], [-6.242, -4.483, 7.0], [0.0, 0.0, 7.0], [-3.654, 7.911, 7.0], [-5.329, 5.538, 7.0], [-7.46, -1.846, 7.0], [-1.218, 2.637, 7.0], [-2.893, 0.264, 7.0], [-4.568, -2.11, 7.0]]}, "structure_after_dft": {"cell_A": [[-1.979, 10.285, 0.0], [-7.917, -6.856, 0.0], [0.0, 0.0, 26.646]], "symbols": ["Te", "Pt", "Te", "Te", "Pt", "Te", "Te", "Pt", "Te", "Te", "Pt", "Te", "Te", "Pt", "Te", "Te", "Pt", "Te", "Te", "Pt", "Te", "Ag", "Ag", "Ag", "Ag", "Ag", "Ag", "Ag", "Ag", "Ag", "Ag", "Ag", "Ag", "Ag", "Ag", "Ag", "Ag", "Ag", "Ag", "Ag", "Ag", "Ag", "Ag", "Ag", "Ag", "Ag", "Ag", "Ag", "Ag", "Ag", "Ag", "Ag", "Ag", "Ag", "Ag", "Ag", "Ag", "Ag", "Ag", "Ag", "Ag", "Ag", "Ag", "Ag", "Ag", "Ag", "Ag", "Ag", "Ag", "Ag", "Ag", "Ag", "Ag"], "positions_A": [[-7.617, 4.953, 19.558], [-7.583, 7.23, 18.127], [-5.596, 6.062, 16.765], [-9.55, 8.375, 19.539], [-9.549, 10.65, 18.123], [-7.572, 9.514, 16.665], [-5.591, 8.376, 19.534], [-5.597, 10.65, 18.113], [-3.619, 9.513, 16.651], [-7.572, 11.762, 19.562], [-7.577, 14.085, 18.199], [-5.613, 12.959, 16.771], [-1.64, 8.383, 19.53], [-1.641, 10.66, 18.099], [0.367, 9.523, 16.746], [-3.611, 11.785, 19.532], [-3.61, 14.093, 18.136], [-1.64, 12.945, 16.668], [-5.569, 15.253, 19.569], [-5.592, 17.517, 18.118], [-3.62, 16.37, 16.688], [0.002, -0.015, 14.053], [-1.21, 2.625, 14.06], [-2.88, 0.277, 14.055], [-4.561, -2.098, 14.063], [-6.233, -4.495, 14.052], [-2.45, 5.271, 14.044], [-4.107, 2.903, 14.04], [-5.784, 0.541, 14.048], [-7.462, -1.846, 14.059], [-3.667, 7.919, 14.054], [-5.331, 5.54, 14.04], [-7.006, 3.16, 14.04], [-8.697, 0.789, 14.065], [-8.526, 2.461, 11.726], [-7.765, -5.186, 11.726], [-1.522, -0.703, 11.726], [-5.177, 7.208, 11.726], [-6.851, 4.835, 11.726], [-1.066, 4.307, 11.726], [-2.741, 1.934, 11.726], [-4.415, -0.44, 11.726], [-6.09, -2.813, 11.726], [-2.284, 6.944, 11.726], [-3.959, 4.571, 11.726], [-5.633, 2.198, 11.726], [-7.308, -0.176, 11.726], [-7.156, 1.494, 9.399], [-8.374, 4.132, 9.399], [-2.132, 8.615, 9.399], [-3.806, 6.241, 9.399], [-5.481, 3.868, 9.399], [-7.613, -3.516, 9.399], [-1.37, 0.967, 9.399], [-3.045, -1.406, 9.399], [-4.72, -3.78, 9.399], [-8.831, -0.879, 9.399], [-2.588, 3.604, 9.399], [-4.263, 1.231, 9.399], [-5.938, -1.143, 9.399], [-5.786, 0.527, 7.074], [-7.004, 3.164, 7.074], [-8.678, 0.791, 7.074], [-2.436, 5.274, 7.074], [-4.111, 2.901, 7.074], [-6.242, -4.483, 7.074], [0.0, 0.0, 7.074], [-3.654, 7.911, 7.074], [-5.329, 5.538, 7.074], [-7.46, -1.846, 7.074], [-1.218, 2.637, 7.074], [-2.893, 0.264, 7.074], [-4.568, -2.11, 7.074]]}}, {"contact_thickness": "5 planes", "contact_strains": [0.0078, 0.0078], "area_A2": 95.0, "weight": 0.5, "values": {"electron_barrier_eV": null, "hole_barrier_eV": null, "work_function_of_slab_underside_eV": 4.492, "vacuum_level_change_on_adding_sheet_eV": 0.003, "rigid_work_of_separation_J_per_m2": 0.96, "spacing_between_outer_planes_A": 2.658}, "largest_force_eV_per_A": 0.003, "structure_from_learned_potential": {"cell_A": [[-1.979, 10.285, 0.0], [-7.917, -6.856, 0.0], [0.0, 0.0, 29.025]], "symbols": ["Te", "Pt", "Te", "Te", "Pt", "Te", "Te", "Pt", "Te", "Te", "Pt", "Te", "Te", "Pt", "Te", "Te", "Pt", "Te", "Te", "Pt", "Te", "Ag", "Ag", "Ag", "Ag", "Ag", "Ag", "Ag", "Ag", "Ag", "Ag", "Ag", "Ag", "Ag", "Ag", "Ag", "Ag", "Ag", "Ag", "Ag", "Ag", "Ag", "Ag", "Ag", "Ag", "Ag", "Ag", "Ag", "Ag", "Ag", "Ag", "Ag", "Ag", "Ag", "Ag", "Ag", "Ag", "Ag", "Ag", "Ag", "Ag", "Ag", "Ag", "Ag", "Ag", "Ag", "Ag", "Ag", "Ag", "Ag", "Ag", "Ag", "Ag", "Ag", "Ag", "Ag", "Ag", "Ag", "Ag", "Ag", "Ag", "Ag", "Ag", "Ag", "Ag", "Ag"], "positions_A": [[-7.601, 4.961, 22.017], [-7.576, 7.236, 20.563], [-5.586, 6.068, 19.168], [-9.545, 8.383, 21.999], [-9.542, 10.661, 20.56], [-7.567, 9.52, 19.089], [-5.587, 8.377, 21.993], [-5.593, 10.66, 20.553], [-3.611, 9.52, 19.085], [-7.565, 11.776, 22.019], [-7.569, 14.094, 20.631], [-5.61, 12.968, 19.174], [-1.627, 8.39, 21.988], [-1.632, 10.671, 20.541], [0.379, 9.534, 19.157], [-3.611, 11.8, 21.99], [-3.609, 14.101, 20.571], [-1.63, 12.958, 19.094], [-5.568, 15.256, 22.025], [-5.586, 17.522, 20.556], [-3.61, 16.375, 19.106], [-0.002, -0.012, 16.464], [-1.216, 2.634, 16.474], [-2.886, 0.272, 16.464], [-4.57, -2.106, 16.476], [-6.245, -4.493, 16.457], [-2.446, 5.276, 16.447], [-4.106, 2.901, 16.436], [-5.783, 0.532, 16.452], [-7.463, -1.846, 16.466], [-3.666, 7.916, 16.463], [-5.333, 5.54, 16.436], [-7.009, 3.157, 16.438], [-8.689, 0.787, 16.478], [-8.526, 2.461, 14.102], [-7.765, -5.186, 14.102], [-1.522, -0.703, 14.102], [-5.177, 7.208, 14.102], [-6.851, 4.835, 14.102], [-1.066, 4.307, 14.102], [-2.741, 1.934, 14.102], [-4.415, -0.44, 14.102], [-6.09, -2.813, 14.102], [-2.284, 6.944, 14.102], [-3.959, 4.571, 14.102], [-5.633, 2.198, 14.102], [-7.308, -0.176, 14.102], [-7.156, 1.494, 11.736], [-8.374, 4.132, 11.736], [-2.132, 8.615, 11.736], [-3.806, 6.241, 11.736], [-5.481, 3.868, 11.736], [-7.613, -3.516, 11.736], [-1.37, 0.967, 11.736], [-3.045, -1.406, 11.736], [-4.72, -3.78, 11.736], [-8.831, -0.879, 11.736], [-2.588, 3.604, 11.736], [-4.263, 1.231, 11.736], [-5.938, -1.143, 11.736], [-5.786, 0.527, 9.368], [-7.004, 3.164, 9.368], [-8.678, 0.791, 9.368], [-2.436, 5.274, 9.368], [-4.111, 2.901, 9.368], [-6.242, -4.483, 9.368], [0.0, 0.0, 9.368], [-3.654, 7.911, 9.368], [-5.329, 5.538, 9.368], [-7.46, -1.846, 9.368], [-1.218, 2.637, 9.368], [-2.893, 0.264, 9.368], [-4.568, -2.11, 9.368], [-4.415, -0.44, 7.0], [-5.633, 2.198, 7.0], [-7.308, -0.176, 7.0], [-1.066, 4.307, 7.0], [-2.741, 1.934, 7.0], [-6.851, 4.835, 7.0], [-8.526, 2.461, 7.0], [-2.284, 6.944, 7.0], [-3.959, 4.571, 7.0], [-6.09, -2.813, 7.0], [-7.765, -5.186, 7.0], [-1.522, -0.703, 7.0], [-5.177, 7.208, 7.0]]}, "structure_after_dft": {"cell_A": [[-1.979, 10.285, 0.0], [-7.917, -6.856, 0.0], [0.0, 0.0, 29.025]], "symbols": ["Te", "Pt", "Te", "Te", "Pt", "Te", "Te", "Pt", "Te", "Te", "Pt", "Te", "Te", "Pt", "Te", "Te", "Pt", "Te", "Te", "Pt", "Te", "Ag", "Ag", "Ag", "Ag", "Ag", "Ag", "Ag", "Ag", "Ag", "Ag", "Ag", "Ag", "Ag", "Ag", "Ag", "Ag", "Ag", "Ag", "Ag", "Ag", "Ag", "Ag", "Ag", "Ag", "Ag", "Ag", "Ag", "Ag", "Ag", "Ag", "Ag", "Ag", "Ag", "Ag", "Ag", "Ag", "Ag", "Ag", "Ag", "Ag", "Ag", "Ag", "Ag", "Ag", "Ag", "Ag", "Ag", "Ag", "Ag", "Ag", "Ag", "Ag", "Ag", "Ag", "Ag", "Ag", "Ag", "Ag", "Ag", "Ag", "Ag", "Ag", "Ag", "Ag", "Ag"], "positions_A": [[-7.611, 4.955, 21.92], [-7.582, 7.232, 20.488], [-5.594, 6.067, 19.121], [-9.548, 8.377, 21.902], [-9.546, 10.652, 20.485], [-7.569, 9.516, 19.028], [-5.59, 8.378, 21.9], [-5.596, 10.653, 20.477], [-3.617, 9.515, 19.017], [-7.57, 11.766, 21.922], [-7.575, 14.086, 20.554], [-5.608, 12.96, 19.128], [-1.639, 8.383, 21.896], [-1.637, 10.662, 20.464], [0.367, 9.524, 19.104], [-3.608, 11.788, 21.898], [-3.608, 14.095, 20.496], [-1.638, 12.945, 19.032], [-5.569, 15.253, 21.928], [-5.591, 17.518, 20.481], [-3.619, 16.373, 19.049], [0.002, -0.014, 16.413], [-1.212, 2.627, 16.421], [-2.882, 0.276, 16.414], [-4.562, -2.099, 16.423], [-6.233, -4.491, 16.412], [-2.447, 5.269, 16.404], [-4.109, 2.903, 16.396], [-5.787, 0.539, 16.408], [-7.461, -1.846, 16.418], [-3.665, 7.918, 16.413], [-5.331, 5.539, 16.396], [-7.004, 3.162, 16.397], [-8.694, 0.789, 16.426], [-8.526, 2.461, 14.085], [-7.765, -5.186, 14.085], [-1.522, -0.703, 14.085], [-5.177, 7.208, 14.085], [-6.851, 4.835, 14.085], [-1.066, 4.307, 14.085], [-2.741, 1.934, 14.085], [-4.415, -0.44, 14.085], [-6.09, -2.813, 14.085], [-2.284, 6.944, 14.085], [-3.959, 4.571, 14.085], [-5.633, 2.198, 14.085], [-7.308, -0.176, 14.085], [-7.156, 1.494, 11.751], [-8.374, 4.132, 11.751], [-2.132, 8.615, 11.751], [-3.806, 6.241, 11.751], [-5.481, 3.868, 11.751], [-7.613, -3.516, 11.751], [-1.37, 0.967, 11.751], [-3.045, -1.406, 11.751], [-4.72, -3.78, 11.751], [-8.831, -0.879, 11.751], [-2.588, 3.604, 11.751], [-4.263, 1.231, 11.751], [-5.938, -1.143, 11.751], [-5.786, 0.527, 9.423], [-7.004, 3.164, 9.423], [-8.678, 0.791, 9.423], [-2.436, 5.274, 9.423], [-4.111, 2.901, 9.423], [-6.242, -4.483, 9.423], [0.0, 0.0, 9.423], [-3.654, 7.911, 9.423], [-5.329, 5.538, 9.423], [-7.46, -1.846, 9.423], [-1.218, 2.637, 9.423], [-2.893, 0.264, 9.423], [-4.568, -2.11, 9.423], [-4.415, -0.44, 7.096], [-5.633, 2.198, 7.096], [-7.308, -0.176, 7.096], [-1.066, 4.307, 7.096], [-2.741, 1.934, 7.096], [-6.851, 4.835, 7.096], [-8.526, 2.461, 7.096], [-2.284, 6.944, 7.096], [-3.959, 4.571, 7.096], [-6.09, -2.813, 7.096], [-7.765, -5.186, 7.096], [-1.522, -0.703, 7.096], [-5.177, 7.208, 7.096]]}}], "notes_on_the_results": {"why_null": "Values of electron_barrier_eV and hole_barrier_eV that aren't known to be sound are left out.", "notes": ["some of the sheet's atoms lie about a bond's length from the contact's, so mixed states may lie in its gap"]}, "run_times": ["starting structure from the learned potential PET-MAD, 2 runs (73 to 86 atoms): 41 to 44 s each on 16 vCPUs (AMD EPYC).", "r²SCAN+rVV10 relaxation in our DFT code, 2 runs (73 to 86 atoms): 626 to 694 s each on 16 vCPUs (AMD EPYC).", "r²SCAN+rVV10 single point in our DFT code, 2 runs (73 to 86 atoms): 191 to 315 s each on 60 vCPUs (AMD EPYC, Intel Xeon).", "r²SCAN+rVV10 single points on the whole and its two parts in our DFT code, 2 runs (73 to 86 atoms): 153 to 207 s each on 16 vCPUs (AMD EPYC).", "single point in r²SCAN+rVV10, in our DFT code, 2 runs (52 to 65 atoms): 64 to 103 s each on 16 vCPUs (AMD EPYC)."]}